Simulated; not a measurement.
{"material": "amorphous Si₁₂Se₈₈", "family": "infrared chalcogenide glasses", "design": {"base": "Se", "second": "Si", "second_percent": 12, "third": null, "third_percent": 0, "fourth": null, "fourth_percent": 0}, "nominal_atomic_percent": {"Se": 88.0, "Si": 12.0}, "method": "One cell of this glass, which learned potentials quenched from the melt and DFT then relaxed. One cell's values scatter about the glass's. The melts were cooled under a load, which was chosen to bring six trial glasses near their measured densities. So fast a quench leaves more disorder than a real glass has, and the composition may really crystallise or unmix. VASP then calculated the cells in r²SCAN+rVV10 at one k-point, without spin. A cell counts as relaxed if no force is over 0.15 eV/Å. A learned potential proposes how the ions follow a strain or a field, and directions in which it slides are pinned. That can leave one cell's modulus a fifth too high. The moduli are Voigt's averages, an upper bound. Neighbours are counted within 0.4 Å of the sum of their covalent radii but not across four-membered rings, and their means are over the atoms. The mean bond length averages each kind of bond's median. The formation energy is from the elements' crystals and molecules, whose runs had their own cutoff and k-meshes, with no correction. The electrons' responses are plain r²SCAN's. The spectrum is of independent electrons on a finer mesh, with the empty bands raised by HSE06's shift. Tauc's line is fitted where α is 100,000 to 400,000 per cm. The index is at 1550 nm, from that spectrum alone. The index leaves out the defects' absorption, below the Tauc gap or under 0.25 eV in r²SCAN. A nearly gapless cell's index can be a fifth from the others'.", "check_against_measurements": {"summary": "Against measurements on chalcogenide films and glasses, this method's mean error, and its root-mean-square error in a change, were: density 3% low and 4% (32 cases, and 1 with no value); Young's modulus 14% low and 20% (32 cases); index 7% high and 11% (18 cases); dielectric constant κ 4% high and 24% (8 cases, and 2 with no value); Tauc gap 22% low and 29% (27 cases). Over amorphous materials of all sorts, they were 1% high and 2% for 50 bond lengths, and 1% high and 13% for 53 coordination numbers. Between like materials the Tauc gap did no better than predicting no change. There were too few cases to judge dielectric constant κ. No formation energy or thermal conductivity was compared.", "properties": {"density": {"bar": "met", "least_change_taken_as_resolved": "10%"}, "Young's modulus": {"bar": "missed, with an error in a change of 20%, against a bar of 13% and 44% for predicting no change", "least_change_taken_as_resolved": "22%"}, "refractive index": {"bar": "missed, with an error in a change of 11%, against a bar of 3.5% and 22% for predicting no change", "least_change_taken_as_resolved": "13%"}, "mean bond length": {"bar": "missed, with an error in a change of 2.7% among films, against a bar of 2% and 22% for predicting no change", "least_change_taken_as_resolved": "4%"}, "mean coordination number": {"bar": "missed, with an error in a change of 13% (15% among films), against a bar of 10% and 69% for predicting no change", "least_change_taken_as_resolved": "17%"}}, "failed": {"Tauc gap, between like materials": "an error in a change of 29%, against a bar of 9% and 24% for predicting no change"}}, "atoms_in_the_cell": {"Se": 88, "Si": 12}, "density_g_per_cm3": 3.85, "youngs_modulus_gpa": 10.769, "mean_coordination": 2.24, "mean_bond_length_angstrom": 2.33, "formation_energy_ev_per_atom": -0.078, "static_dielectric_constant": 7.222, "refractive_index": 2.425, "tauc_gap_ev": 1.554, "bulk_modulus_gpa": 8.773, "shear_modulus_gpa": 4.156, "electronic_dielectric_constant": 5.928, "hse06_gap_between_levels_at_gamma_ev": 1.885, "failures": [], "structure_from_the_learned_potential": {"cubic_cell_side_angstrom": 14.493, "positions_angstrom": {"Se": [[11.762, 2.666, 14.334], [4.169, 4.516, 0.521], [14.262, 0.1, 0.657], [10.22, 4.848, 11.733], [11.547, 4.057, 1.805], [12.386, 10.32, 5.778], [11.427, 12.639, 8.366], [12.067, 4.093, 10.409], [3.182, 2.117, 9.898], [13.287, 0.342, 7.088], [2.827, 3.995, 8.452], [5.079, 1.007, 1.073], [0.371, 4.932, 0.792], [2.31, 6.855, 2.642], [2.186, 9.635, 0.115], [5.77, 2.291, 6.935], [5.919, 5.301, 5.578], [3.802, 4.472, 4.877], [0.921, 8.81, 6.327], [10.731, 8.034, 9.511], [12.098, 1.711, 10.757], [0.045, 2.087, 8.083], [0.697, 3.454, 2.634], [5.821, 11.325, 9.059], [7.525, 2.293, 9.818], [10.912, 13.054, 12.237], [6.282, 5.609, 12.186], [9.423, 11.483, 9.055], [3.293, 8.989, 9.656], [13.695, 4.739, 3.965], [2.509, 14.171, 13.191], [3.202, 13.458, 3.487], [8.352, 13.708, 1.862], [9.139, 7.338, 5.318], [2.249, 7.503, 13.484], [13.008, 8.617, 0.924], [5.587, 7.672, 0.921], [8.028, 4.699, 0.631], [14.224, 13.026, 4.024], [8.715, 9.267, 6.536], [7.034, 7.827, 9.524], [11.407, 5.111, 7.407], [2.737, 11.791, 6.907], [14.219, 12.524, 1.697], [9.13, 8.152, 12.845], [8.526, 13.633, 9.191], [0.112, 3.664, 13.328], [8.953, 1.762, 11.717], [11.804, 1.029, 3.785], [1.968, 6.654, 6.08], [5.796, 9.406, 12.434], [3.646, 3.272, 11.891], [5.405, 14.46, 7.407], [3.103, 10.376, 3.364], [9.771, 10.128, 1.455], [1.807, 4.695, 11.999], [10.931, 8.0, 1.699], [13.811, 10.941, 13.073], [3.111, 1.263, 3.654], [5.498, 13.053, 3.986], [11.444, 1.396, 6.17], [8.733, 11.098, 4.956], [9.209, 5.064, 8.083], [9.033, 2.67, 8.111], [8.52, 0.958, 0.266], [2.112, 1.429, 5.848], [8.252, 5.62, 2.778], [12.059, 12.314, 4.659], [11.342, 6.645, 5.421], [4.73, 8.964, 6.231], [7.515, 4.065, 4.402], [11.897, 10.983, 11.728], [0.225, 5.111, 6.073], [13.888, 8.457, 10.883], [12.907, 7.221, 9.094], [7.605, 13.871, 7.011], [10.244, 2.621, 3.095], [8.019, 10.118, 2.967], [12.773, 7.22, 12.568], [5.79, 0.047, 11.953], [2.657, 12.228, 11.744], [8.65, 12.351, 12.633], [0.454, 12.026, 11.211], [14.4, 1.554, 10.391], [14.045, 9.381, 2.977], [12.997, 11.03, 7.98], [5.304, 12.071, 0.308], [11.885, 0.513, 0.63]], "Si": [[1.665, 8.996, 2.26], [7.151, 7.672, 11.797], [4.66, 14.043, 13.867], [6.073, 13.562, 1.866], [6.087, 5.658, 14.474], [4.109, 10.315, 7.968], [5.481, 9.387, 10.205], [3.623, 2.953, 6.575], [7.931, 0.007, 12.759], [2.758, 9.915, 5.574], [3.514, 6.688, 0.726], [10.69, 7.073, 11.59]]}}, "structure_relaxed_by_dft": {"cubic_cell_side_angstrom": 14.648, "positions_angstrom": {"Se": [[11.636, 2.905, 14.398], [4.214, 4.686, 0.55], [14.173, 0.177, 0.045], [10.309, 4.988, 11.874], [11.765, 4.166, 1.785], [13.288, 11.058, 5.801], [11.857, 13.144, 8.488], [12.079, 4.067, 10.557], [3.216, 2.187, 10.007], [13.532, 0.892, 6.82], [3.025, 4.091, 8.561], [5.172, 0.799, 1.243], [0.498, 4.854, 0.827], [2.144, 6.946, 2.712], [2.095, 9.717, 0.173], [6.046, 2.386, 7.093], [5.905, 5.526, 5.611], [3.896, 4.475, 4.949], [0.555, 8.581, 6.22], [10.858, 8.075, 9.511], [11.918, 1.717, 11.089], [14.343, 2.414, 8.412], [0.699, 3.325, 2.65], [5.898, 11.204, 8.767], [7.527, 2.287, 10.175], [11.392, 13.201, 12.778], [6.291, 5.887, 12.396], [9.934, 11.764, 9.072], [3.431, 8.993, 9.911], [13.812, 4.466, 4.068], [2.657, 14.311, 13.333], [3.358, 13.491, 3.882], [8.433, 13.494, 1.815], [9.148, 7.357, 5.725], [2.091, 7.587, 13.734], [12.88, 8.677, 0.842], [5.421, 7.931, 0.953], [8.065, 5.109, 0.697], [0.086, 13.728, 3.459], [9.546, 9.527, 6.524], [7.198, 7.846, 9.619], [11.376, 5.012, 7.5], [2.508, 11.6, 7.106], [14.275, 12.858, 1.27], [9.37, 8.327, 12.838], [8.553, 13.592, 9.285], [0.099, 3.657, 13.451], [8.834, 2.091, 12.192], [11.094, 1.123, 3.971], [1.811, 6.515, 6.23], [6.116, 9.727, 12.417], [3.701, 3.307, 11.99], [5.629, 0.017, 7.456], [2.691, 10.514, 3.517], [9.493, 9.958, 1.237], [1.789, 4.677, 12.18], [10.816, 7.974, 1.59], [14.028, 10.877, 13.098], [3.258, 1.146, 3.967], [5.685, 13.003, 4.14], [11.231, 1.302, 6.299], [10.185, 10.81, 4.671], [9.168, 4.67, 8.138], [9.138, 2.301, 8.529], [8.58, 0.854, 0.553], [2.372, 1.453, 6.159], [8.242, 6.04, 2.853], [12.846, 13.055, 4.64], [11.053, 6.071, 5.355], [4.348, 8.736, 6.258], [7.583, 4.418, 4.439], [12.142, 11.138, 11.77], [0.19, 4.841, 6.15], [14.054, 8.516, 10.732], [13.031, 7.301, 8.987], [7.687, 13.784, 6.995], [10.154, 3.082, 3.086], [8.349, 10.358, 3.216], [13.036, 7.252, 12.46], [6.015, 14.418, 12.287], [2.773, 12.375, 11.862], [9.054, 12.732, 12.6], [0.569, 12.146, 11.366], [14.181, 1.39, 10.547], [13.921, 9.562, 2.829], [13.602, 11.732, 8.095], [5.168, 12.012, 0.494], [11.825, 0.687, 0.392]], "Si": [[1.428, 9.074, 2.29], [7.344, 7.85, 11.895], [4.752, 14.028, 14.157], [6.131, 13.471, 1.975], [6.069, 5.947, 0.034], [4.011, 10.162, 8.029], [5.656, 9.458, 10.218], [3.891, 3.035, 6.731], [8.148, 0.104, 13.087], [2.406, 9.804, 5.672], [3.415, 6.809, 0.801], [10.9, 7.161, 11.605]]}}, "run_times": ["melt and quench on a learned NEP in LAMMPS, and an anneal on PET-MAD-S 1.6, 6 runs (100 atoms): 655 to 764 s each on 4 vCPUs (Intel Xeon).", "r²SCAN+rVV10 relaxation in VASP, 6 runs (100 atoms): 822 to 2,008 s each on 16 vCPUs (AMD EPYC, Intel Xeon).", "r²SCAN response to a field in VASP, 2 runs (100 atoms): 2,092 to 2,175 s each on 16 vCPUs (AMD EPYC).", "r²SCAN+rVV10 force constants in VASP, 2 runs (100 atoms): 426 to 618 s each on 16 vCPUs (AMD EPYC).", "r²SCAN+rVV10 elastic constants in VASP, 6 runs (100 atoms): 763 to 1,428 s each on 16 vCPUs (AMD EPYC, Intel Xeon).", "HSE06 levels in VASP, 4 runs (100 atoms): 148 to 1,262 s each on 16 vCPUs (AMD EPYC, Intel Xeon).", "r²SCAN optical spectrum in VASP, 4 runs (100 atoms): 400 to 728 s each on 16 vCPUs (AMD EPYC, Intel Xeon).", "r²SCAN response to a field in VASP, with no result, 2 runs: 80 to 3,071 s each on 16 vCPUs (Intel Xeon)."]}